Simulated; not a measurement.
{"formula": "Ca6ZnGa5", "space_group": "Cmmm", "property": "plasma frequency and Fermi velocity", "method": {"name": "r²SCAN", "program": "The DFT code and BoltzTraP2 26.3.1", "known_error": "In our tests on 28 metals, its plasma frequencies missed the measured ones by 13% in the median and were mostly too high, most of all in the magnets Fe and FeSn, at 1.7 and 2.6 times the measured."}, "notes": ["BoltzTraP2 interpolated the bands from 16704 irreducible k-points. The sums over the Fermi surface are at 300 K, without spin–orbit coupling. The plasma frequency is Drude's, unscreened. All electrons are taken to have one mean free path λ, which isn't calculated. Correlations that make electrons heavier are left out."], "structure": {"cell": {"a": 5.139, "b": 15.421, "c": 7.352}, "sites": [["Ca", "4k", 0, 0, 0.2503], ["Ca", "8n", 0, 0.3332, 0.25], ["Zn", "2b", 0.5, 0, 0], ["Ga", "2c", 0.5, 0, 0.5], ["Ga", "4i", 0, 0.1652, 0], ["Ga", "4j", 0, 0.1664, 0.5]], "relaxed_in": "r²SCAN", "starting_structure": "a calculated one from the Alexandria database"}, "values": {"plasma_frequency_eV": 5.51, "rms_fermi_velocity_1e5_m_per_s": 7.89, "resistivity_times_mean_free_path_1e-16_ohm_m2": 13.5, "lowest_plasma_frequency_eV": 4.82, "highest_plasma_frequency_eV": 5.84, "resistivity_times_mean_free_path_along_best_axis_1e-16_ohm_m2": 12.1, "resistivity_times_mean_free_path_along_worst_axis_1e-16_ohm_m2": 16.9}, "ground_state": {"method": "r²SCAN", "program": "dft", "energy_above_hull_meV_per_atom": 58, "magnetic_order": "none"}, "notes_on_the_results": {"notes": ["The plasma frequency is 5.84 eV along a, 5.82 along b and 4.82 along c, with a root mean square of 5.51. On their own k-mesh, these sums have 0.45 states per eV and atom at the Fermi level.", "The resistivity times λ is 12.1 × 10⁻¹⁶ Ω m² along a, 12.4 along b and 16.9 along c, with a harmonic mean of 13.5."]}, "run_times": {"this_property": ["r²SCAN single point with band energies, 21 runs (12 atoms, 160 k-points): from 13 s (bands at 60 k-points) to 96 s (bands at 2,387 k-points) on 16 vCPUs (AMD EPYC), summing to 18 min.", "BoltzTraP2, band interpolation and Boltzmann transport, 5 runs (12 atoms): from 7 s (7 bands, 60 irreducible k-points) to 40 s (8 bands, 2,169 irreducible k-points) on 4 vCPUs (AMD EPYC), summing to 85 s.", "BoltzTraP2, band interpolation and Boltzmann transport, 2 runs (12 atoms, 8 bands): 4.3 min (5,941 irreducible k-points) and 23 min (16,704 irreducible k-points) on 32 vCPUs.", "Together these used 20 vCPU-hours."]}}